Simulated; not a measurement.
{"series": "The ions of AuMeₙ, in the gas", "what_changes": "the number of Me ligands, n", "about": "These values are gathered from the members' own records, and the series may have further members that aren't given here. A pair of members is compared in the methods that have both. The methods disagree on it if two put it in opposite orders, each by more than any stated margin, and it's otherwise too close to tell if one is within that margin. Signs are counted likewise. A percentage is null where the mean size is within the margin. Agreement between methods doesn't show that they're right.", "quantities": [{"quantity": "the vertical ionisation energy, in eV", "methods_and_checks": ["Single points in PySCF, in a triple-zeta basis with diffuse functions (quadruple zeta for CCSD(T)), on ωB97X-D3(BJ) structures, with a shared spin–orbit shift and, unless the value is vertical, zero-point energy. A member may never have been made. The check that follows covers only the members that are marked as within it. On 24 measured vertical ionisation energies of transition metals' compounds (d⁰ and d¹⁰ halides and oxides, metallocenes and two carbonyls), ωB97M-V is off by a mean of 0.22 eV (2.3%), which passes the limit of 5% that was set beforehand, as do its trends."], "members": [{"member": "AuMe", "ωB97M-V": 9.27, "PBE0-D3(BJ)": 9.4, "r²SCAN-D4": 9.54, "B2GP-PLYP-D3(BJ)": 9.54, "CCSD(T)": 9.56}, {"member": "AuMe2", "ωB97M-V": 8.45, "PBE0-D3(BJ)": 8.38, "r²SCAN-D4": 8.3, "B2GP-PLYP-D3(BJ)": 8.25, "CCSD(T)": 8.26}, {"member": "AuMe3", "ωB97M-V": 8.63, "PBE0-D3(BJ)": 8.44, "r²SCAN-D4": 8.35, "B2GP-PLYP-D3(BJ)": 8.5, "CCSD(T)": 8.58}], "agreement": {"margin": 0.05, "all methods": {"on_each_member's_sign": {"agree": 3, "disagree": 0}, "on_each_pair's_order": {"agree": 2, "disagree": 0, "too_close_to_tell": 1}}, "PBE0-D3(BJ) against ωB97M-V": {"on_each_member's_sign": {"agree": 3, "disagree": 0}, "on_each_pair's_order": {"agree": 3, "disagree": 0}, "mean_difference": -0.0433, "mean_absolute_difference_as_percent_of_the_mean_size": 1.5, "mean_absolute_difference_in_changes_between_members_as_percent_of_their_mean_size": 39.0}, "r²SCAN-D4 against ωB97M-V": {"on_each_member's_sign": {"agree": 3, "disagree": 0}, "on_each_pair's_order": {"agree": 2, "disagree": 0, "too_close_to_tell": 1}, "mean_difference": -0.0533, "mean_absolute_difference_as_percent_of_the_mean_size": 2.7, "mean_absolute_difference_in_changes_between_members_as_percent_of_their_mean_size": 67.1}, "B2GP-PLYP-D3(BJ) against ωB97M-V": {"on_each_member's_sign": {"agree": 3, "disagree": 0}, "on_each_pair's_order": {"agree": 3, "disagree": 0}, "mean_difference": -0.02, "mean_absolute_difference_as_percent_of_the_mean_size": 2.3, "mean_absolute_difference_in_changes_between_members_as_percent_of_their_mean_size": 57.3}, "CCSD(T) against ωB97M-V": {"on_each_member's_sign": {"agree": 3, "disagree": 0}, "on_each_pair's_order": {"agree": 3, "disagree": 0}, "mean_difference": 0.0167, "mean_absolute_difference_as_percent_of_the_mean_size": 2.0, "mean_absolute_difference_in_changes_between_members_as_percent_of_their_mean_size": 58.5}}}, {"quantity": "the adiabatic ionisation energy, in eV", "methods_and_checks": ["Single points in PySCF, in a triple-zeta basis with diffuse functions (quadruple zeta for CCSD(T)), on ωB97X-D3(BJ) structures, with a shared spin–orbit shift and, unless the value is vertical, zero-point energy. A member may never have been made. Each ion has the lowest form that any start reached. Other isomers weren't searched for, and may lie lower. The check that follows covers only the members that are marked as within it. On 23 measured adiabatic ionisation energies of transition metals' compounds (small oxides, carbonyls, Cp compounds and three monofluorides), ωB97M-V is off by a mean of 0.22 eV (2.9%), which passes the limit of 5% that was set beforehand, as do its trends."], "members": [{"member": "AuMe", "ωB97M-V": 9.2, "PBE0-D3(BJ)": 9.33, "r²SCAN-D4": 9.47, "B2GP-PLYP-D3(BJ)": 9.47, "CCSD(T)": 9.48}, {"member": "AuMe2", "ωB97M-V": 7.4, "PBE0-D3(BJ)": 7.4, "r²SCAN-D4": 7.44, "B2GP-PLYP-D3(BJ)": 7.32, "CCSD(T)": 7.34}, {"member": "AuMe3", "ωB97M-V": 8.17, "PBE0-D3(BJ)": 8.0, "r²SCAN-D4": 7.88, "B2GP-PLYP-D3(BJ)": 8.07, "CCSD(T)": 8.14}], "agreement": {"margin": 0.05, "all methods": {"on_each_member's_sign": {"agree": 3, "disagree": 0}, "on_each_pair's_order": {"agree": 3, "disagree": 0}}, "PBE0-D3(BJ) against ωB97M-V": {"on_each_member's_sign": {"agree": 3, "disagree": 0}, "on_each_pair's_order": {"agree": 3, "disagree": 0}, "mean_difference": -0.0133, "mean_absolute_difference_as_percent_of_the_mean_size": 1.2, "mean_absolute_difference_in_changes_between_members_as_percent_of_their_mean_size": 16.7}, "r²SCAN-D4 against ωB97M-V": {"on_each_member's_sign": {"agree": 3, "disagree": 0}, "on_each_pair's_order": {"agree": 3, "disagree": 0}, "mean_difference": 0.00667, "mean_absolute_difference_as_percent_of_the_mean_size": 2.4, "mean_absolute_difference_in_changes_between_members_as_percent_of_their_mean_size": 31.1}, "B2GP-PLYP-D3(BJ) against ωB97M-V": {"on_each_member's_sign": {"agree": 3, "disagree": 0}, "on_each_pair's_order": {"agree": 3, "disagree": 0}, "mean_difference": 0.03, "mean_absolute_difference_as_percent_of_the_mean_size": 1.8, "mean_absolute_difference_in_changes_between_members_as_percent_of_their_mean_size": 20.6}, "CCSD(T) against ωB97M-V": {"on_each_member's_sign": {"agree": 3, "disagree": 0}, "on_each_pair's_order": {"agree": 3, "disagree": 0}, "mean_difference": 0.0633, "mean_absolute_difference_as_percent_of_the_mean_size": 1.5, "mean_absolute_difference_in_changes_between_members_as_percent_of_their_mean_size": 18.9}}}, {"quantity": "the adiabatic electron affinity, in eV", "methods_and_checks": ["Single points in PySCF, in a triple-zeta basis with diffuse functions (quadruple zeta for CCSD(T)), on ωB97X-D3(BJ) structures, with a shared spin–orbit shift and, unless the value is vertical, zero-point energy. A member may never have been made. Each ion has the lowest form that any start reached. Other isomers weren't searched for, and may lie lower. The check that follows covers only the members that are marked as within it. On 36 measured adiabatic electron affinities of transition metals' compounds (mostly oxides and carbonyls, with only two halides), ωB97M-V is off by a mean of 0.20 eV (9.8%), which passes the limit of 12% that was set beforehand, as do its trends."], "members": [{"member": "AuMe", "ωB97M-V": 0.57, "PBE0-D3(BJ)": 0.62, "r²SCAN-D4": 0.67, "B2GP-PLYP-D3(BJ)": 0.54, "CCSD(T)": 0.6}, {"member": "AuMe2", "ωB97M-V": 2.72, "PBE0-D3(BJ)": 2.55, "r²SCAN-D4": 2.44, "B2GP-PLYP-D3(BJ)": 2.65, "CCSD(T)": 2.79}, {"member": "AuMe3", "ωB97M-V": 1.26, "PBE0-D3(BJ)": 1.19, "r²SCAN-D4": 1.23, "B2GP-PLYP-D3(BJ)": 1.19, "CCSD(T)": 1.24}], "agreement": {"margin": 0.05, "all methods": {"on_each_member's_sign": {"agree": 3, "disagree": 0}, "on_each_pair's_order": {"agree": 3, "disagree": 0}}, "PBE0-D3(BJ) against ωB97M-V": {"on_each_member's_sign": {"agree": 3, "disagree": 0}, "on_each_pair's_order": {"agree": 3, "disagree": 0}, "mean_difference": -0.0633, "mean_absolute_difference_as_percent_of_the_mean_size": 6.4, "mean_absolute_difference_in_changes_between_members_as_percent_of_their_mean_size": 10.2}, "r²SCAN-D4 against ωB97M-V": {"on_each_member's_sign": {"agree": 3, "disagree": 0}, "on_each_pair's_order": {"agree": 3, "disagree": 0}, "mean_difference": -0.07, "mean_absolute_difference_as_percent_of_the_mean_size": 9.0, "mean_absolute_difference_in_changes_between_members_as_percent_of_their_mean_size": 17.7}, "B2GP-PLYP-D3(BJ) against ωB97M-V": {"on_each_member's_sign": {"agree": 3, "disagree": 0}, "on_each_pair's_order": {"agree": 3, "disagree": 0}, "mean_difference": -0.0567, "mean_absolute_difference_as_percent_of_the_mean_size": 3.7, "mean_absolute_difference_in_changes_between_members_as_percent_of_their_mean_size": 1.9}, "CCSD(T) against ωB97M-V": {"on_each_member's_sign": {"agree": 3, "disagree": 0}, "on_each_pair's_order": {"agree": 3, "disagree": 0}, "mean_difference": 0.0267, "mean_absolute_difference_as_percent_of_the_mean_size": 2.6, "mean_absolute_difference_in_changes_between_members_as_percent_of_their_mean_size": 4.2}}}, {"quantity": "the peak of the total cross section for ionisation by electrons, in Å²", "methods_and_checks": ["The binary-encounter-Bethe (BEB) model, on PySCF's Hartree–Fock orbitals with its threshold moved to DFT's ionisation energy, or on G₀W₀'s levels from ωB97X-D3(BJ). Both have core potentials beyond Ne. On 1 measured peak cross section of a transition metal's compound, BEB on Hartree–Fock's levels is off by 0.30 Å² (2.0%), but that is too few to judge."], "members": [{"member": "AuMe", "BEB on Hartree–Fock's levels": 9.2, "BEB on G₀W₀'s levels": 10.5}, {"member": "AuMe2", "BEB on Hartree–Fock's levels": 12.1, "BEB on G₀W₀'s levels": 13.8}, {"member": "AuMe3", "BEB on Hartree–Fock's levels": 14.7, "BEB on G₀W₀'s levels": 17.0}], "agreement": {"BEB on G₀W₀'s levels against BEB on Hartree–Fock's levels": {"on_each_member's_sign": {"agree": 3, "disagree": 0}, "on_each_pair's_order": {"agree": 3, "disagree": 0}, "mean_difference": 1.77, "mean_absolute_difference_as_percent_of_the_mean_size": 14.7, "mean_absolute_difference_in_changes_between_members_as_percent_of_their_mean_size": 18.2}}}, {"quantity": "the mean static electronic polarisability, in Å³", "methods_and_checks": ["ωB97M-V without its VV10 term, in PySCF, with all electrons in x2c-TZVPPall and diffuse functions. The polarisability is the electronic part alone, from the dipole in small static fields. The check that follows covers only the members that are marked as within it. On 16 measured polarisabilities (of hydrides, halides, three metallocenes and OsO4), ωB97M-V is off by a mean of 0.31 Å³ (3.6%), which passes the limit of 6% that was set beforehand, as do its trends."], "members": [{"member": "AuMe", "ωB97M-V": 7.5}, {"member": "AuMe2", "ωB97M-V": 10.8}, {"member": "AuMe3", "ωB97M-V": 12.4}]}]}